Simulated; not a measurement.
{"formula": "LiCaMnF6", "space_group": "C2/c", "property": "refractive index and optical absorption", "method": {"name": "r²SCAN+U by independent particles, moved to HSE06's gap, without excitons, local fields, phonons or spin–orbit coupling", "program": "dft", "known_error": "We have no test on magnets, and in our tests on 54 other crystals with direct gaps over 1.2 eV, it missed the refractive index measured below the gap by 3% on average."}, "notes": ["The onsets share the error of HSE06's gap. In our tests on 44 magnetic insulators of 3d metals, HSE06 missed the measured gap, mostly an edge of absorption, by 0.7 eV on average, and was usually too wide.", "The remaining notes are on the crystal's structure and ground state.", "In our tests on five chlorides and bromides, the gap in r²SCAN with a U was up to 1.5 eV too narrow. We have tested no fluoride, whose gap may be several eV too narrow.", "r²SCAN+U can choose the wrong magnetic order, or give one to a crystal that really has none.", "With a U, an order of the d orbitals can distort a crystal far more than it really does."], "caution": "Some of these results are doubtful; see the notes after them.", "structure": {"cell": {"a": 4.999, "b": 9.074, "c": 9.804, "beta": 91.43}, "sites": [["Li", "4e", 0, 0.3482, 0.25], ["Ca", "4a", 0, 0, 0], ["Mn", "4e", 0, 0.6714, 0.25], ["F", "8f", 0.1486, 0.4926, 0.6396], ["F", "8f", 0.1745, 0.1765, 0.6377], ["F", "8f", 0.1961, 0.177, 0.1416]], "relaxed_in": "r²SCAN+U (U = 1.7 eV on Mn)", "starting_structure": "a calculated one from the Open Quantum Materials Database"}, "values": {"refractive_index_at_long_wavelengths": 1.48, "electronic_permittivity": 2.19, "refractive_index_at_589_nm": 1.49, "refractive_index_at_589_nm_by_polarisation": {"at 29° from c": 1.47, "along b": 1.48, "at 30° from a": 1.53}, "birefringence_at_long_wavelengths": 0.055, "birefringence_at_589_nm": 0.058, "abbe_number": 56, "onset_of_direct_absorption_at_1_per_μm_eV": 3.55, "onset_above_band_gap_eV": 0.12, "onset_of_direct_absorption_at_10_per_μm_eV": 6.44, "direct_absorption_at_589_nm_per_μm": 0, "efficiency_of_an_ideal_solar_cell_0.5_μm_thick_by_direct_absorption_percent": 0.5}, "ground_state": {"method": "r²SCAN+U", "program": "dft", "energy_above_hull_meV_per_atom": 23, "magnetic_order": "ferromagnetic", "kind_of_order_is_decided_in_this_method": false}, "notes_on_the_results": {"notes": ["Every transition is moved up by 1.77 eV, which makes the least direct gap 3.47 eV, as in HSE06. The band gap in HSE06 is 3.43 eV, and without phonons nothing is absorbed between the two.", "The transition across r²SCAN+U's least direct gap, at Γ, is forbidden or nearly so: its Kane energy 2|p|²/m is under 0.01 eV. No transition at that point up to 3.0 eV higher has a mean Kane energy of 1 eV.", "Some polarisation reaches 1 per μm at 3.53 eV, and each has done so by 5.40 eV. But they don't all reach it at once until 5.71 eV.", "Up to 10 eV, the mean ε₂, smoothed by 0.1 eV, has peaks of 0.93 at 7.1 eV, 1.8 at 8.3 eV and 1.4 at 9.1 eV.", "The shift exceeds the gap that it corrects, so the strength of the absorption near the edge is uncertain. Where that absorption is strong, the index is uncertain too, even at long wavelengths. In a magnet one shift for all transitions is crude, and those within an ion's own shell, which colour many such crystals, are missing.", "The remaining notes are on the crystal's structure and ground state.", "The crystal's relaxation began in space group P-31c with 18 atoms in the primitive cell, and didn't keep that symmetry.", "The magnetic order is undecided, since the lowest states are too close to rank with confidence.", "The gap depends on the order: in r²SCAN+U and on the same k-points, another state, with opposed spins and no net moment, has a gap that is 0.09 eV wider."]}, "run_times": {"this_property": ["HSE06 single point with band energies (18 atoms, 45 k-points, bands at 6 k-points, spin-polarised): 40 s on 16 vCPUs (Intel Xeon).", "r²SCAN+U single point with independent-particle optics (18 atoms, 160 k-points, 40-point k-mesh for the optics, 145 bands, k·p interpolation between the k-points, spin-polarised): 52 s on 16 vCPUs (Intel Xeon).", "r²SCAN+U single point with independent-particle optics (18 atoms, 160 k-points, 1 k-point for the optics, 46 empty bands, spin-polarised): 39 s on 16 vCPUs (Intel Xeon).", "Together these used 35 vCPU-minutes."]}}